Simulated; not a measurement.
{"formula": "BaNb2O6", "space_group": "C222_1", "property": "dielectric response", "method": {"name": "r²SCAN perturbation theory, at 0 K", "program": "dft", "known_error": "In our tests against measurements, in r²SCAN, electronic permittivities under 5, in transition metals' compounds, were typically 10% off (4 crystals), and static ones over 40 were from 6 to 130% too high, the largest worst (8, mostly measured at room temperature)."}, "notes": ["The indices and the reflectance, at normal incidence, hold well below the gap and above the vibrations, and the polarisability is by Clausius and Mossotti's relation. A single permittivity is a mean over directions, and the single index and the reflectance follow from the mean electronic permittivity. The principal indices are listed lowest first, and the birefringence is their spread.", "Tensors have x along a and y in the plane of a and b, and a Born tensor is that of the atom at its site's listed position, with a row for each direction of the field. An element's sites are numbered in the structure's order.", "The listed frequencies are harmonic, at Γ and transverse, with each degenerate set given once. Stability away from Γ wasn't calculated.", "The static permittivity is for a cell that keeps its shape, so it leaves out any part from a piezoelectric strain.", "The remaining notes are on the crystal's structure and ground state.", "A real form can lie above another if it is made at high pressure or temperature. DFT can also misrank two forms, as r²SCAN puts rutile above anatase, and hcp Co above bcc.", "In a wide-gap oxide of Ti, V, Nb, Ta, Mo or W, the gap in r²SCAN is typically 0 to 15% below the measured edge of absorption, by our tests."], "values": {"static_permittivity": 47.7, "electronic_permittivity": 4.89, "ionic_permittivity": 42.8, "refractive_index": 2.21, "principal_refractive_indices": [2.16, 2.214, 2.257], "birefringence": 0.098, "reflectance_below_the_gap": 0.142, "electronic_polarisability_Å3_per_formula_unit": 16.7, "static_permittivity_tensor": [[24.9, 0, 0], [0, 54.0, 0], [0, 0, 64.2]], "electronic_permittivity_tensor": [[4.9, 0, 0], [0, 5.1, 0], [0, 0, 4.66]], "born_charges_e": [{"site": "Ba1", "mean": 2.94, "tensor": [[2.8, 0, 0.01], [0, 3.05, 0], [0.02, 0, 2.98]]}, {"site": "Ba2", "mean": 2.81, "tensor": [[2.5, 0, -0.38], [0, 2.73, 0], [-0.02, 0, 3.19]]}, {"site": "Nb1", "mean": 6.86, "tensor": [[6.96, -0.3, 1.11], [0.67, 7.37, 0.32], [-0.3, 0.86, 6.26]]}, {"site": "Nb2", "mean": 7.16, "tensor": [[7.25, -0.39, 0.87], [0.6, 7.8, 0.18], [-0.29, 0.61, 6.42]]}, {"site": "O1", "mean": -3.27, "tensor": [[-1.39, 0, 0], [0, -6.13, 2.14], [0, 1.87, -2.28]]}, {"site": "O2", "mean": -3.04, "tensor": [[-1.56, 0, 0], [0, -5.54, 1.78], [0, 1.4, -2.02]]}, {"site": "O3", "mean": -2.71, "tensor": [[-5.49, -0.09, -0.24], [-0.11, -1.2, 0.07], [-0.16, 0.04, -1.46]]}, {"site": "O4", "mean": -2.72, "tensor": [[-5.26, -0.09, -0.36], [-0.04, -1.53, -0.06], [-0.21, -0.01, -1.37]]}, {"site": "O5", "mean": -2.67, "tensor": [[-1.65, -0.27, -0.11], [-0.32, -3.76, 0.57], [-0.27, 0.34, -2.59]]}, {"site": "O6", "mean": -2.98, "tensor": [[-1.48, 0.12, -0.46], [0, -1.96, -0.01], [-0.36, -0.01, -5.51]]}, {"site": "O7", "mean": -2.66, "tensor": [[-1.52, -0.01, -0.16], [-0.13, -3.78, -0.56], [0.04, -0.29, -2.68]]}], "infrared_active_frequencies_cm-1": [42, 62, 67, 68, 70, 78, 79, 93, 95, 102, 108, 113, 117, 119, 136, 150, 156, 156, 159, 173, 176, 183, 184, 189, 193, 214, 229, 231, 234, 239, 242, 249, 267, 275, 276, 276, 279, 282, 282, 292, 303, 317, 317, 320, 326, 329, 361, 379, 383, 386, 389, 397, 411, 427, 435, 438, 443, 456, 461, 476, 476, 502, 547, 559, 561, 576, 578, 580, 589, 596, 597, 606, 648, 671, 763, 811, 815, 858, 898, 901], "permittivity_that_each_adds": [7.14, 1.12, 1.02, 0.04, 0.2, 0.23, 0.03, 5.71, 5.66, 0.69, 0.15, 0.12, 0.08, 0.0, 0.73, 1.9, 0.28, 0.0, 0.11, 0.49, 0.0, 0.01, 0.56, 0.62, 1.97, 0.47, 0.14, 0.01, 0.49, 4.0, 0.48, 0.3, 0.08, 0.35, 0.37, 0.03, 0.01, 0.0, 0.15, 0.24, 0.05, 0.0, 1.52, 0.37, 0.07, 0.32, 0.05, 0.62, 0.01, 0.34, 0.14, 0.08, 0.68, 0.01, 0.01, 0.06, 0.05, 0.01, 0.35, 0.01, 0.31, 0.01, 0.01, 0.03, 0.39, 0.0, 0.21, 0.08, 0.05, 0.0, 0.04, 0.85, 0.02, 0.01, 0.01, 0.05, 0.0, 0.0, 0.0, 0.0], "other_optical_frequencies_cm-1": [65, 78, 85, 125, 163, 180, 210, 220, 240, 262, 290, 316, 318, 338, 353, 394, 404, 439, 468, 488, 512, 601, 626, 647, 862], "highest_polar_longitudinal_frequency_cm-1": 901}, "measured": ["Measured on BaNb2O6 (orthorhombic): static permittivity 30 (ceramic, microwave frequency).", "Measured on BaNb2O6 (hexagonal): static permittivity 42 (ceramic, microwave frequency)."], "structure": {"cell": {"a": 7.821, "b": 12.278, "c": 10.34}, "sites": [["Ba", "4b", 0, 0.0735, 0.25], ["Ba", "4b", 0, 0.6304, 0.25], ["Nb", "8c", 0.2285, 0.3617, 0.0722], ["Nb", "8c", 0.2319, 0.1432, 0.9228], ["O", "4a", 0.1979, 0, 0], ["O", "4a", 0.8091, 0, 0], ["O", "8c", -0.0002, 0.3799, 0.4648], ["O", "8c", -0.0021, 0.1589, 0.6145], ["O", "8c", 0.2197, 0.2009, 0.3914], ["O", "8c", 0.2148, 0.4189, 0.25], ["O", "8c", 0.2192, 0.2035, 0.1078]], "relaxed_in": "r²SCAN", "starting_structure": "a measured one from the Crystallography Open Database"}, "ground_state": {"method": "r²SCAN", "program": "dft", "energy_above_hull_meV_per_atom": 7, "magnetic_order": "none"}, "notes_on_the_results": {"notes": ["Of the 42.8 that the ions add to the mean permittivity, 7.14 comes from the vibration at 42 cm⁻¹ (kinetic energy 44% O, 38% Nb and 18% Ba), 5.71 from that at 93 cm⁻¹ (61% Ba, 23% O and 16% Nb) and 5.66 from that at 95 cm⁻¹ (48% Ba, 30% Nb and 22% O). The polar vibrations' mean frequency, weighted by what each adds and taken over inverse squares, is 82 cm⁻¹.", "The lowest optical vibration's kinetic energy is 44% O, 38% Nb and 18% Ba, and the highest one's 96% O.", "The remaining notes are on the crystal's structure and ground state.", "The crystal lies 7 meV per atom above another structure of this formula, a measured one (COD 1534920) in space group P2_1/c."]}, "run_times": {"this_property": ["r²SCAN DFPT Γ-point phonons, permittivity and Born charges with their ground state (36 atoms, 24 k-points, 192-point k-mesh for the field's response in a reduced basis): 39 min on 16 vCPUs (AMD EPYC)."]}}